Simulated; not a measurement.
{"formula": "BeCdSn2As4", "space_group": "I-4", "property": "effective masses", "method": {"name": "r²SCAN+rVV10 without spin–orbit coupling or phonons, as the bare bands' conductivity masses, averaged over each edge's carriers at 300 K", "program": "The DFT code and BoltzTraP2 26.3.1", "known_error": "In our tests against HSE06 with spin–orbit coupling, r²SCAN's mean masses were 8% off for the electrons of 12 semiconductors and 13% off for the holes of nine, which were mostly too light."}, "notes": ["A carrier's mass is the harmonic mean over directions.", "The distance to the next band is the least at one k-point, among the states within 0.1 eV of the edge.", "Spin–orbit coupling on its heavy atoms can change the masses markedly.", "Spin–orbit coupling splits a degenerate valence top, and can make the holes' density-of-states mass lighter.", "The remaining notes are on the crystal's structure and ground state.", "With spin–orbit coupling a gap in r²SCAN+rVV10 is usually too narrow, so it needn't be nearer the real one than the gap without."], "caution": "The crystal's structure or ground state is in some doubt; see the notes after the results.", "structure": {"cell": {"a": 5.817, "c": 11.733}, "sites": [["Be", "2a", 0, 0, 0], ["Cd", "2c", 0, 0.5, 0.25], ["Sn", "2b", 0, 0, 0.5], ["Sn", "2d", 0, 0.5, 0.75], ["As", "8g", 0.2238, 0.2248, 0.8854]], "relaxed_in": "r²SCAN+rVV10", "starting_structure": "a calculated one from the Open Quantum Materials Database"}, "values": {"electron_mass_mₑ": 0.065, "electron_masses_by_direction_mₑ": {"in the ab plane": 0.057, "along c": 0.089}, "electron_density_of_states_mass_mₑ": 0.059, "effective_density_of_conduction_states_at_300_K_per_cm3": 3.6e+17, "conduction_bottom_at": "Γ", "distance_to_the_next_conduction_band_eV": 0.79, "hole_mass_mₑ": 0.31, "hole_masses_by_direction_mₑ": {"in the ab plane": 0.29, "along c": 0.37}, "hole_density_of_states_mass_mₑ": 0.76, "effective_density_of_valence_states_at_300_K_per_cm3": 1.7e+19, "valence_top_at": "Γ", "distance_to_the_next_valence_band_eV": 0.0}, "ground_state": {"method": "r²SCAN+rVV10", "program": "dft", "energy_above_hull_meV_per_atom": 22, "magnetic_order": "none"}, "notes_on_the_results": {"notes": ["Two bands meet at the valence top.", "The remaining notes are on the crystal's structure and ground state.", "In r²SCAN+rVV10, a gap as narrow as this crystal's is often half the real one, or less."]}, "run_times": {"this_property": ["r²SCAN+rVV10 single point with band energies (8 atoms, 128 k-points, bands at 39 k-points): 17 s on 4 vCPUs (AMD EPYC).", "r²SCAN+rVV10 single point with band energies, 5 runs (8 atoms, 128 k-points): from 11 s (bands at 261 k-points) to 14 s (bands at 320 k-points) on 16 vCPUs (AMD EPYC), summing to 61 s.", "BoltzTraP2, band interpolation and Boltzmann transport (8 atoms, 4 bands, 701 irreducible k-points): 21 s on 4 vCPUs (AMD EPYC).", "Together these used 19 vCPU-minutes."]}}